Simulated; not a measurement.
{"formula": "Ba3TmRu2O9", "space_group": "P6_3/mmc", "property": "relaxed structure and formation energy", "method": {"name": "r²SCAN", "program": "our DFT code", "known_error": "On compounds of trivalent lanthanides with 4f in the core in our tests, it missed measured volumes by 1.5% and five formation enthalpies by 0.1 eV per atom on average. Its competing phases and elements may have used any of our builds. Put on one zero, their energies agreed within 0.13 meV per atom in nine of ten, but about one magnetic run in fifty ended in another state."}, "notes": ["A learned potential took the relaxation's first steps, and DFT finished it. No distortion of lower symmetry was looked for, except any that an order of spins or orbitals brings, so the crystal may be unstable against one.", "The hull is built from a list of measured and predicted phases of these elements, in the same method. Most of those were relaxed by a learned potential and then loosely by DFT, which in a few left the potential's cell as it was.", "A label such as Ba1 counts that element's sites, in the structure's order.", "The formation energy is relative to bcc Ba, hcp Tm (taken without spin, though weak 5d moments would lower that metal by about 25 meV per atom in r²SCAN with 4f frozen), hcp Ru and O₂ molecules.", "Our list of phases has no other structure of this formula, so none was compared.", "Tm is calculated as trivalent, with its 4f electrons held in the core, so their moment and levels are left out. Its PAW file is pslibrary's, regenerated with an added f projector that was set by agreement with VASP.", "Holding 4f in the core leaves false steps in formation energy from one lanthanide to the next. In our tests against measurement, and relative to La₂O₃, the sesquioxides in plain r²SCAN are bound too weakly by 0.4 eV for each Pr, 0.25 for Nd and 0.1 for Sm, and too strongly by up to 0.1 for Tb to Er and 0.2 for Tm. Gd's and Lu's, with 4f in the valence, are 0.15 and 0.2 too weak on that scale. The steps are smaller in alloys. The energy above the hull mostly cancels these steps. A frozen 4f shell overstates the lanthanides' contraction. In our r²SCAN tests against measured cells, insulators' volumes were typically 2% too large with Pr or Nd and 1 to 2% too small with Dy to Tm, against 0.5% too large with Y, La or Lu. Tm's empty 4f level may really lie below the conduction band, and narrow the gap.", "The calculation leaves out spin–orbit coupling, which is strong on Ru, and can change or remove the moments, and with them the order and any gap.", "r²SCAN can choose the wrong magnetic order, or give one to a crystal that really has none."], "caution": "Some of these results are doubtful; see the notes after them.", "structure": {"cell": {"a": 5.886, "c": 14.348}, "sites": [["Ba", "2b", 0, 0, 0.25], ["Ba", "4f", "1/3", "2/3", 0.096], ["Tm", "2a", 0, 0, 0], ["Ru", "4f", "1/3", "2/3", 0.6609], ["O", "6h", 0.5111, 0.0222, 0.25], ["O", "12k", 0.1746, 0.3492, 0.5872]], "relaxed_in": "r²SCAN", "before_relaxation": {"source": "a measured one from the Crystallography Open Database", "space_group": "P6_3/mmc", "cell": {"a": 5.869, "c": 14.454}, "sites": [["Ba", "2b", 0, 0, 0.25], ["Ba", "4f", "1/3", "2/3", 0.0928], ["Tm", "2a", 0, 0, 0], ["Ru", "4f", "1/3", "2/3", 0.662], ["O", "6h", 0.5118, 0.0236, 0.25], ["O", "12k", 0.1751, 0.3502, 0.5875]]}}, "values": {"formation_energy_eV_per_atom": -2.552, "energy_above_hull_meV_per_atom": 0, "band_gap_eV": 0.65, "gap_is_direct": false, "least_direct_gap_eV": 0.79, "density_g_per_cm3": 7.15, "volume_Å3_per_atom": 14.35, "magnetic_order_without_4f_moments": "antiferromagnetic", "kind_of_order_is_decided_in_this_method": true, "net_moment_without_4f_moments_μB_per_formula_unit": 0.0, "dimensions_of_bonding": 3, "is_polar": false, "nearest_neighbours_Å": {"Ru–O": 1.93, "Tm–O": 2.18, "Ba–O": 2.86}, "neighbours": {"Ba1": "12 O (6 at 2.94 and 6 at 2.95 Å) [BaO₁₂ anticuboctahedron]", "Ba2": "12 O (3 at 2.86, 6 at 2.95 and 3 at 3.09 Å) [BaO₁₂ cuboctahedron]", "Tm": "6 O at 2.18 Å [TmO₆ octahedron]", "Ru": "6 O (3 at 1.93 and 3 at 2.04 Å) and 1 Ru at 2.56 Å [RuO₆ octahedron, angles 85 to 93°]", "O1": "2 Ru at 2.04 Å (78° apart) and 4 Ba (2 at 2.86 and 2 at 2.95 Å)", "O2": "1 Ru at 1.93 Å, 1 Tm at 2.18 Å and 4 Ba (1 at 2.94, 2 at 2.95 and 1 at 3.09 Å)"}, "shortest_distances_of_other_pairs_Å": {"Ba–Ru": 3.52, "Ba–Tm": 3.59}, "lowest_mixture_of_other_formulas": [{"formula": "Ba2TmRuO6", "space_group": "Fm-3m", "share_of_atoms": 0.667, "formation_energy_eV_per_atom": -2.801, "structure_is_from": "the Materials Project"}, {"formula": "BaRuO3", "space_group": "P6_3/mmc", "share_of_atoms": 0.333, "formation_energy_eV_per_atom": -2.047, "structure_is_from": "the Materials Project"}], "energy_above_that_mixture_meV_per_atom": -3}, "measured": ["Measured at an unlisted temperature: a = 5.869 Å and c = 14.454 Å (Doi and Hinatsu, Journal of Materials Chemistry, 2002; COD 7204341). The relaxed volume is 0.2% smaller. In the measured cell, the relaxed fractional coordinates put every atom within 0.05 Å of its measured place.", "Measured: volume 14.37 Å³/atom (diffraction)."], "notes_on_the_results": {"notes": ["Through its 12 O, Ba1 shares faces with 6 Ba, 2 Tm and 6 Ru, and corners with 12 Ba. Through its 12 O, Ba2 shares faces with 7 Ba, 3 Tm and 4 Ru, and corners with 9 Ba and 3 Ru. Through its 6 O, Tm shares faces with 8 Ba, and corners with 6 Ru. Through its 6 O, Ru shares faces with 7 Ba and 1 Ru, and corners with 3 Ba and 3 Tm.", "The relaxed crystal is itself among the listed phases, and the Materials Project or the COD lists a sample in its space group.", "The band gap is indirect, from K to A. The least direct gap lies at L.", "Without a U, the gap in r²SCAN of a compound with moments on an open d shell can be several times too narrow."]}, "run_times": {"relaxation_and_ground_state": ["The learned potential PET-OMat, first guess at the structure, which DFT may not use (30 atoms): 19 s on 4 vCPUs (AMD EPYC).", "Our DFT code, r²SCAN single point, 9 runs (30 atoms): from 13 s (50 k-points, light settings) to 81 s (324 k-points) on 4 vCPUs, summing to 6.4 min.", "Our DFT code, r²SCAN single point, 4 runs (spin-polarised): from 9 s (30 atoms, 72 k-points, light settings) to 33 s (60 atoms, 36 k-points, light settings) on 16 vCPUs, summing to 74 s.", "Our DFT code, r²SCAN single point, 3 runs (60 atoms, 36 k-points, spin-polarised, light settings): 4 s each on one H100 GPU, summing to 13 s.", "Our DFT code, r²SCAN relaxation, 3 runs (30 atoms): from 31 s (50 k-points, 6 steps) to 3.5 min (147 k-points, spin-polarised, 5 steps) on 4 vCPUs (Intel Xeon), summing to 5.0 min.", "Our DFT code, r²SCAN relaxation (30 atoms, 147 k-points, 3 steps): 16 s on 16 vCPUs (AMD EPYC).", "Our DFT code, r²SCAN single point with band energies, 2 runs (30 atoms, 147 k-points, spin-polarised): 2.9 min (bands at 19 k-points) and 4.0 min (bands at 47 k-points) on 4 vCPUs (Intel Xeon).", "Together these used 99 vCPU-minutes and 13 s of an H100."]}}